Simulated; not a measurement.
{"formula": "LiHfF5", "space_group": "C2/c", "property": "band gap", "method": {"name": "HSE06, without phonons or spin–orbit coupling, but for the values that name the coupling", "program": "dft"}, "notes": ["HSE06's band edges were sought on its k-mesh, at points where the ground state's bands lie at or near their edges, and where its own levels pointed to a narrower gap. So a place that symmetry doesn't fix is usually taken from those bands, and is only rough.", "The change that spin–orbit coupling makes to the gap is from HSE06 made self-consistent with it.", "Coordinates of k are in the reciprocal axes of the conventional cell."], "caution": "The crystal's structure or ground state is in some doubt; see the notes after the results.", "structure": {"cell": {"a": 8.366, "b": 7.142, "c": 7.998, "beta": 119.84}, "sites": [["Li", "4e", 0, 0.4287, 0.25], ["Hf", "4a", 0, 0, 0], ["F", "4e", 0, 0.9253, 0.25], ["F", "8f", 0.0318, 0.2632, 0.4465], ["F", "8f", 0.2301, 0.4639, 0.8517]], "relaxed_in": "r²SCAN", "starting_structure": "a calculated one from the Alexandria database"}, "values": {"band_gap_eV": 9.29, "gap_type": "indirect", "valence_top_at": "Γ", "conduction_bottom_at": "near k = (0.72, 0.03, 0)", "least_direct_gap_eV": 9.32, "least_direct_gap_at": "Γ", "band_gap_with_spin_orbit_eV": 9.21, "gap_type_with_spin_orbit": "indirect, but nearly direct", "least_direct_gap_with_spin_orbit_eV": 9.23}, "ground_state": {"method": "r²SCAN", "program": "dft", "energy_above_hull_meV_per_atom": 61, "band_gap_eV": 7.7, "band_gap_with_spin_orbit_eV": 7.61, "magnetic_order": "none"}, "notes_on_the_results": {"notes": ["The remaining notes are on the crystal's structure and ground state.", "Learned potentials relaxed some other structures of this formula and put them higher, and DFT didn't calculate them, so one may still be lower."], "on_the_method": {"known_error": "In our tests on 19 halides to which it gave over 6 eV, HSE06 was 2 eV narrower than the measured gap on average."}}, "run_times": {"this_property": ["HSE06 single point with band energies, 2 runs (14 atoms): 5 s (18 k-points, bands at 1 k-point) and 18 s (32 k-points, bands at 5 k-points) on 16 vCPUs.", "HSE06+SOC single point with band energies (14 atoms, 18 k-points, bands at 1 k-point): 42 s on 16 vCPUs (AMD EPYC).", "Together these used 17 vCPU-minutes."]}}